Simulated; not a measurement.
{"material": "amorphous Zr₀.₆Ti₀.₄O₂ on 4H-SiC", "family": "amorphous insulators on GaN and silicon carbide", "design": {"channel": "4H-SiC", "host": "Zr", "guest": "Ti", "share": 0.4, "nitrogen": 0}, "what": "one periodic stack of amorphous Zr₀.₆Ti₀.₄O₂ and 4H-SiC(0001), with two interfaces", "formula": "Ti12Zr18C120H24O72Si120", "method": "Quenched from the melt with the learned potential PET-MAD, and partly relaxed in r²SCAN with the channel's inner planes held. The barriers use this stack's line-up, HSE06 edges for the channel, and dielectric-dependent PBE0 edges for the vibrating glass. The channel is two mirrored halves, whose backs are capped with hydrogen and face each other across a gap.", "check_against_measurements": {"summary": "Barriers for holes were compared with 18 photoemission values from three groups, mostly of simple oxides on GaN. A change of insulator within one group's values was 0.63 eV off, against 1.03 eV for predicting no change, but among the metal oxides alone it was hardly better than predicting no change. Barriers for electrons failed the same check (1.6 eV off, no better than no change), and oxynitrides, the interface's own dipole and the other properties are unchecked.", "properties": {"barrier for holes": {"bar": "missed, with an error in a change of 0.63 eV, where 0.5 was allowed and predicting no change gives 1.03", "least_change_taken_as_resolved": "0.65 eV"}}, "failed": {"barrier for electrons": "an error in a change of 1.63 eV, against a bar of 0.50 and 1.60 for predicting no change"}}, "known_limit": "Against 12 measured cases on GaN and SiC, ten of this method's conduction edges were within about 0.8 eV, as often high as low. MgO's was about 3 eV too low, and that of an oxide of Al and Ti 1.5 eV too high. So a change in the barrier for electrons between insulators was no better than predicting none.", "caveats": ["By our own rule, a cell is partly crystallised if its cations' strongest Bragg peak is over half a perfect crystal's. Glassy ones have 0.15 to 0.4 of it, and some lie between.", "The hybrid's gaps of these glasses can miss those of real films by about 2 eV either way. Silica's is 9.9 eV against a measured 8.9 (Afanas'ev and Stesmans, 2000), and MgO's barriers on GaN are 2.3 eV for holes and 0.1 for electrons, against a measured 1.2 and 2.8 (Supardan and colleagues, 2019)."], "quench_ps": 14.1, "partly_crystallised": false, "strongest_bragg_peak_of_the_cations": 0.349, "barriers_ev": {"electrons": -0.35, "holes": 2.211}, "r2scan_gap_at_one_k_point_ev": 1.562, "largest_force_left_ev_angstrom": 0.05, "structure_from_learned_potential": {"lattice_angstrom": [[9.228, 5.328, 0.0], [-9.228, 5.328, 0.0], [0.0, 0.0, 43.426]], "sites_fractional": [["Si", 0.9997, 0.5036, 0.6322], ["Si", 0.1703, 0.8345, 0.6315], ["Si", 0.0001, 0.0003, 0.6333], ["Si", 0.1708, 0.3363, 0.632], ["Si", 0.3327, 0.6674, 0.6312], ["Si", 0.3369, 0.1642, 0.6312], ["Si", 0.5011, 0.5024, 0.6317], ["Si", 0.6657, 0.8325, 0.63], ["Si", 0.5048, 0.0032, 0.6299], ["Si", 0.6715, 0.3357, 0.6317], ["Si", 0.835, 0.6699, 0.6296], ["Si", 0.8332, 0.168, 0.6313], ["C", 0.1669, 0.6675, 0.6168], ["C", 0.3358, 0.0002, 0.616], ["C", 0.1678, 0.1664, 0.6183], ["C", 0.3343, 0.5011, 0.6165], ["C", 0.5001, 0.8338, 0.6164], ["C", 0.5017, 0.3341, 0.6179], ["C", 0.6671, 0.6667, 0.6159], ["C", 0.8356, 0.0012, 0.6173], ["C", 0.6695, 0.1697, 0.6159], ["C", 0.8345, 0.5028, 0.6161], ["C", 0.0034, 0.8373, 0.6173], ["C", 0.0026, 0.3357, 0.6181], ["Si", 0.1665, 0.6667, 0.5734], ["Si", 0.3336, 1.0, 0.5729], ["Si", 0.1665, 0.1663, 0.5738], ["Si", 0.3332, 0.5, 0.5733], ["Si", 0.4997, 0.8332, 0.573], ["Si", 0.5003, 0.3334, 0.5737], ["Si", 0.6663, 0.6662, 0.5728], ["Si", 0.8341, 0.0003, 0.5735], ["Si", 0.6672, 0.1674, 0.5729], ["Si", 0.8334, 0.5003, 0.5731], ["Si", 0.0008, 0.8345, 0.5734], ["Si", 0.0006, 0.334, 0.5738], ["C", 0.1667, 0.5, 0.5587], ["C", 0.3333, 0.8333, 0.5587], ["C", 0.1667, 1.0, 0.5587], ["C", 0.3333, 0.3333, 0.5587], ["C", 0.5, 0.6667, 0.5587], ["C", 0.5, 0.1667, 0.5587], ["C", 0.6667, 0.5, 0.5587], ["C", 0.8333, 0.8333, 0.5587], ["C", 0.6667, 1.0, 0.5587], ["C", 0.8333, 0.3333, 0.5587], ["C", 0.0, 0.6667, 0.5587], ["C", 0.0, 0.1667, 0.5587], ["Si", 0.1667, 0.5, 0.5151], ["Si", 0.3333, 0.8333, 0.5151], ["Si", 0.1667, 1.0, 0.5151], ["Si", 0.3333, 0.3333, 0.5151], ["Si", 0.5, 0.6667, 0.5151], ["Si", 0.5, 0.1667, 0.5151], ["Si", 0.6667, 0.5, 0.5151], ["Si", 0.8333, 0.8333, 0.5151], ["Si", 0.6667, 1.0, 0.5151], ["Si", 0.8333, 0.3333, 0.5151], ["Si", 0.0, 0.6667, 0.5151], ["Si", 0.0, 0.1667, 0.5151], ["C", 0.1667, 0.6667, 0.5006], ["C", 0.3333, 0.0, 0.5006], ["C", 0.1667, 0.1667, 0.5006], ["C", 0.3333, 0.5, 0.5006], ["C", 0.5, 0.8333, 0.5006], ["C", 0.5, 0.3333, 0.5006], ["C", 0.6667, 0.6667, 0.5006], ["C", 0.8333, 0.0, 0.5006], ["C", 0.6667, 0.1667, 0.5006], ["C", 0.8333, 0.5, 0.5006], ["C", 0.0, 0.8333, 0.5006], ["C", 0.0, 0.3333, 0.5006], ["Si", 0.1667, 0.6667, 0.4571], ["Si", 0.3333, 0.0, 0.4571], ["Si", 0.1667, 0.1667, 0.4571], ["Si", 0.3333, 0.5, 0.4571], ["Si", 0.5, 0.8333, 0.4571], ["Si", 0.5, 0.3333, 0.4571], ["Si", 0.6667, 0.6667, 0.4571], ["Si", 0.8333, 0.0, 0.4571], ["Si", 0.6667, 0.1667, 0.4571], ["Si", 0.8333, 0.5, 0.4571], ["Si", 0.0, 0.8333, 0.4571], ["Si", 0.0, 0.3333, 0.4571], ["C", 1.0, 0.5, 0.4427], ["C", 0.1667, 0.8333, 0.4427], ["C", 0.0, 0.0, 0.4427], ["C", 0.1667, 0.3333, 0.4427], ["C", 0.3333, 0.6667, 0.4427], ["C", 0.3333, 0.1667, 0.4427], ["C", 0.5, 0.5, 0.4427], ["C", 0.6667, 0.8333, 0.4427], ["C", 0.5, 1.0, 0.4427], ["C", 0.6667, 0.3333, 0.4427], ["C", 0.8333, 0.6667, 0.4427], ["C", 0.8333, 0.1667, 0.4427], ["Si", 1.0, 0.5, 0.3991], ["Si", 0.1667, 0.8333, 0.3991], ["Si", 0.0, 0.0, 0.3991], ["Si", 0.1667, 0.3333, 0.3991], ["Si", 0.3333, 0.6667, 0.3991], ["Si", 0.3333, 0.1667, 0.3991], ["Si", 0.5, 0.5, 0.3991], ["Si", 0.6667, 0.8333, 0.3991], ["Si", 0.5, 1.0, 0.3991], ["Si", 0.6667, 0.3333, 0.3991], ["Si", 0.8333, 0.6667, 0.3991], ["Si", 0.8333, 0.1667, 0.3991], ["C", 0.1667, 0.6667, 0.3846], ["C", 0.3333, 0.0, 0.3846], ["C", 0.1667, 0.1667, 0.3846], ["C", 0.3333, 0.5, 0.3846], ["C", 0.5, 0.8333, 0.3846], ["C", 0.5, 0.3333, 0.3846], ["C", 0.6667, 0.6667, 0.3846], ["C", 0.8333, 0.0, 0.3846], ["C", 0.6667, 0.1667, 0.3846], ["C", 0.8333, 0.5, 0.3846], ["C", 0.0, 0.8333, 0.3846], ["C", 0.0, 0.3333, 0.3846], ["H", 0.1667, 0.6667, 0.36], ["H", 0.3333, 0.0, 0.36], ["H", 0.1667, 0.1667, 0.36], ["H", 0.3333, 0.5, 0.36], ["H", 0.5, 0.8333, 0.36], ["H", 0.5, 0.3333, 0.36], ["H", 0.6667, 0.6667, 0.36], ["H", 0.8333, 0.0, 0.36], ["H", 0.6667, 0.1667, 0.36], ["H", 0.8333, 0.5, 0.36], ["H", 0.0, 0.8333, 0.36], ["H", 0.0, 0.3333, 0.36], ["Si", 0.9957, 0.4988, 0.0005], ["Si", 0.1689, 0.8362, 0.9982], ["Si", 0.0038, 0.0006, 0.0015], ["Si", 0.1651, 0.335, 0.9996], ["Si", 0.3294, 0.6648, 0.9985], ["Si", 0.3361, 0.1708, 0.0004], ["Si", 0.5017, 0.5046, 0.0003], ["Si", 0.6742, 0.8364, 0.0001], ["Si", 0.5003, 0.9985, 1.0], ["Si", 0.6664, 0.3329, 0.9999], ["Si", 0.8301, 0.6626, 0.9989], ["Si", 0.8313, 0.1668, 0.0016], ["C", 0.1651, 0.6679, 0.0134], ["C", 0.3337, 0.0011, 0.0141], ["C", 0.1683, 0.1695, 0.0145], ["C", 0.332, 0.5008, 0.0139], ["C", 0.5007, 0.8305, 0.0132], ["C", 0.5012, 0.3362, 0.0141], ["C", 0.6692, 0.6686, 0.015], ["C", 0.8372, 0.0021, 0.0153], ["C", 0.6642, 0.1657, 0.0148], ["C", 0.8319, 0.4996, 0.0148], ["C", 0.0, 0.8309, 0.0133], ["C", 0.9992, 0.3345, 0.0148], ["Si", 0.1665, 0.6672, 0.0575], ["Si", 0.3333, 1.0, 0.0577], ["Si", 0.167, 0.1675, 0.058], ["Si", 0.333, 0.5004, 0.0576], ["Si", 0.4999, 0.8323, 0.0574], ["Si", 0.5003, 0.3339, 0.0578], ["Si", 0.6673, 0.6671, 0.058], ["Si", 0.8339, 0.0001, 0.0584], ["Si", 0.6659, 0.1665, 0.0581], ["Si", 0.8331, 0.5001, 0.058], ["Si", 1.0, 0.8324, 0.0575], ["Si", 0.0, 0.3338, 0.0581], ["C", 0.1667, 0.5, 0.0724], ["C", 0.3333, 0.8333, 0.0724], ["C", 0.1667, 1.0, 0.0724], ["C", 0.3333, 0.3333, 0.0724], ["C", 0.5, 0.6667, 0.0724], ["C", 0.5, 0.1667, 0.0724], ["C", 0.6667, 0.5, 0.0724], ["C", 0.8333, 0.8333, 0.0724], ["C", 0.6667, 1.0, 0.0724], ["C", 0.8333, 0.3333, 0.0724], ["C", 0.0, 0.6667, 0.0724], ["C", 0.0, 0.1667, 0.0724], ["Si", 0.1667, 0.5, 0.116], ["Si", 0.3333, 0.8333, 0.116], ["Si", 0.1667, 1.0, 0.116], ["Si", 0.3333, 0.3333, 0.116], ["Si", 0.5, 0.6667, 0.116], ["Si", 0.5, 0.1667, 0.116], ["Si", 0.6667, 0.5, 0.116], ["Si", 0.8333, 0.8333, 0.116], ["Si", 0.6667, 1.0, 0.116], ["Si", 0.8333, 0.3333, 0.116], ["Si", 0.0, 0.6667, 0.116], ["Si", 0.0, 0.1667, 0.116], ["C", 0.1667, 0.6667, 0.1305], ["C", 0.3333, 0.0, 0.1305], ["C", 0.1667, 0.1667, 0.1305], ["C", 0.3333, 0.5, 0.1305], ["C", 0.5, 0.8333, 0.1305], ["C", 0.5, 0.3333, 0.1305], ["C", 0.6667, 0.6667, 0.1305], ["C", 0.8333, 0.0, 0.1305], ["C", 0.6667, 0.1667, 0.1305], ["C", 0.8333, 0.5, 0.1305], ["C", 0.0, 0.8333, 0.1305], ["C", 0.0, 0.3333, 0.1305], ["Si", 0.1667, 0.6667, 0.174], ["Si", 0.3333, 0.0, 0.174], ["Si", 0.1667, 0.1667, 0.174], ["Si", 0.3333, 0.5, 0.174], ["Si", 0.5, 0.8333, 0.174], ["Si", 0.5, 0.3333, 0.174], ["Si", 0.6667, 0.6667, 0.174], ["Si", 0.8333, 0.0, 0.174], ["Si", 0.6667, 0.1667, 0.174], ["Si", 0.8333, 0.5, 0.174], ["Si", 0.0, 0.8333, 0.174], ["Si", 0.0, 0.3333, 0.174], ["C", 1.0, 0.5, 0.1883], ["C", 0.1667, 0.8333, 0.1883], ["C", 0.0, 0.0, 0.1883], ["C", 0.1667, 0.3333, 0.1883], ["C", 0.3333, 0.6667, 0.1883], ["C", 0.3333, 0.1667, 0.1883], ["C", 0.5, 0.5, 0.1883], ["C", 0.6667, 0.8333, 0.1883], ["C", 0.5, 1.0, 0.1883], ["C", 0.6667, 0.3333, 0.1883], ["C", 0.8333, 0.6667, 0.1883], ["C", 0.8333, 0.1667, 0.1883], ["Si", 1.0, 0.5, 0.2319], ["Si", 0.1667, 0.8333, 0.2319], ["Si", 0.0, 0.0, 0.2319], ["Si", 0.1667, 0.3333, 0.2319], ["Si", 0.3333, 0.6667, 0.2319], ["Si", 0.3333, 0.1667, 0.2319], ["Si", 0.5, 0.5, 0.2319], ["Si", 0.6667, 0.8333, 0.2319], ["Si", 0.5, 1.0, 0.2319], ["Si", 0.6667, 0.3333, 0.2319], ["Si", 0.8333, 0.6667, 0.2319], ["Si", 0.8333, 0.1667, 0.2319], ["C", 0.1667, 0.6667, 0.2464], ["C", 0.3333, 0.0, 0.2464], ["C", 0.1667, 0.1667, 0.2464], ["C", 0.3333, 0.5, 0.2464], ["C", 0.5, 0.8333, 0.2464], ["C", 0.5, 0.3333, 0.2464], ["C", 0.6667, 0.6667, 0.2464], ["C", 0.8333, 0.0, 0.2464], ["C", 0.6667, 0.1667, 0.2464], ["C", 0.8333, 0.5, 0.2464], ["C", 0.0, 0.8333, 0.2464], ["C", 0.0, 0.3333, 0.2464], ["H", 0.1667, 0.6667, 0.2711], ["H", 0.3333, 0.0, 0.2711], ["H", 0.1667, 0.1667, 0.2711], ["H", 0.3333, 0.5, 0.2711], ["H", 0.5, 0.8333, 0.2711], ["H", 0.5, 0.3333, 0.2711], ["H", 0.6667, 0.6667, 0.2711], ["H", 0.8333, 0.0, 0.2711], ["H", 0.6667, 0.1667, 0.2711], ["H", 0.8333, 0.5, 0.2711], ["H", 0.0, 0.8333, 0.2711], ["H", 0.0, 0.3333, 0.2711], ["O", 0.9863, 0.5121, 0.6692], ["O", 0.1121, 0.6161, 0.7902], ["O", 0.9712, 0.4053, 0.8415], ["Zr", 0.4013, 0.8548, 0.9269], ["Zr", 0.1994, 0.1845, 0.6979], ["Zr", 0.8355, 0.5176, 0.6969], ["O", 0.0074, 0.2392, 0.7875], ["O", 0.7491, 0.5185, 0.8446], ["O", 0.5801, 0.7904, 0.8525], ["O", 0.8, 0.3541, 0.7935], ["O", 0.719, 0.0434, 0.7829], ["O", 0.9004, 0.7075, 0.7895], ["O", 0.4635, 0.2498, 0.8512], ["O", 0.4964, 0.4986, 0.9013], ["O", 0.5447, 0.0513, 0.7257], ["O", 0.2241, 0.8994, 0.7896], ["Zr", 0.8002, 0.8255, 0.6984], ["Ti", 0.4861, 0.0877, 0.8672], ["O", 0.9851, 0.4927, 0.962], ["O", 0.303, 0.6579, 0.9604], ["O", 0.6571, 0.1117, 0.8462], ["Ti", 0.1538, 0.6463, 0.7488], ["O", 0.8152, 0.6453, 0.961], ["Ti", 0.3562, 0.3166, 0.8266], ["O", 0.2916, 0.6327, 0.8419], ["Ti", 0.6932, 0.9658, 0.8709], ["Zr", 0.3504, 0.9637, 0.6976], ["O", 0.3498, 0.4632, 0.7947], ["Ti", 0.7632, 0.6894, 0.7637], ["O", 0.4767, 0.5069, 0.8443], ["Zr", 0.8839, 0.0769, 0.7532], ["O", 0.3325, 0.1457, 0.6696], ["O", 0.0859, 0.0857, 0.9047], ["O", 0.1557, 0.3435, 0.9619], ["Zr", 0.6455, 0.665, 0.9325], ["O", 0.7778, 0.9169, 0.9021], ["Zr", 0.4035, 0.6022, 0.8808], ["O", 0.6528, 0.3233, 0.897], ["O", 0.7581, 0.5971, 0.9043], ["Zr", 0.5362, 0.8823, 0.7495], ["O", 0.876, 0.8807, 0.7441], ["O", 0.5167, 0.7108, 0.7265], ["Ti", 0.2571, 0.7851, 0.8167], ["O", 0.2077, 0.5117, 0.7374], ["O", 0.4967, 0.5115, 0.6691], ["Zr", 0.8371, 0.2037, 0.8168], ["Ti", 0.6551, 0.3271, 0.7654], ["O", 0.667, 0.8243, 0.6672], ["O", 0.6419, 0.4816, 0.7738], ["Zr", 0.1319, 0.4786, 0.9325], ["O", 0.4918, 0.1613, 0.7777], ["O", 0.3309, 0.1722, 0.9625], ["O", 0.5112, 0.012, 0.6674], ["O", 0.9976, 0.6136, 0.7295], ["Zr", 0.9052, 0.5577, 0.8156], ["O", 0.7464, 0.6338, 0.721], ["O", 0.9831, 0.5002, 0.9027], ["O", 0.265, 0.2005, 0.7894], ["O", 0.1993, 0.2506, 0.8478], ["O", 0.8248, 0.1568, 0.9644], ["O", 0.1873, 0.3355, 0.6703], ["O", 0.0889, 0.1555, 0.7372], ["O", 0.8231, 0.1653, 0.6686], ["Zr", 0.2028, 0.346, 0.7626], ["Zr", 0.4833, 0.6641, 0.8119], ["O", 0.7275, 0.9766, 0.7192], ["O", 0.1801, 0.8541, 0.9596], ["O", 0.2528, 0.6694, 0.9015], ["Ti", 0.0585, 0.2084, 0.8793], ["O", 0.5121, 0.5259, 0.9632], ["O", 0.8921, 0.1028, 0.853], ["O", 0.3301, 0.6612, 0.6687], ["Ti", 0.3021, 0.071, 0.77], ["Ti", 0.6141, 0.4441, 0.8751], ["O", 0.4113, 0.79, 0.7909], ["O", 0.6758, 0.3382, 0.9627], ["O", 0.0826, 0.6919, 0.8452], ["O", 0.8852, 0.24, 0.7286], ["O", 0.334, 0.3629, 0.7239], ["Zr", 0.8874, 0.0524, 0.9367], ["O", 0.838, 0.6811, 0.6677], ["O", 0.7069, 0.8486, 0.9625], ["O", 0.7139, 0.3393, 0.7259], ["Zr", 0.2049, 0.0268, 0.9335], ["O", 0.9972, 0.9984, 0.6729], ["O", 0.0175, 0.0036, 0.963], ["Zr", 0.8057, 0.4659, 0.9295], ["O", 0.3381, 0.0023, 0.9049], ["O", 0.1868, 0.8437, 0.669], ["Ti", 0.1008, 0.5507, 0.8666], ["O", 0.4922, 0.9812, 0.9627], ["O", 0.3167, 0.8124, 0.7325], ["Ti", 0.7317, 0.1637, 0.7044], ["O", 0.9582, 0.2368, 0.911], ["O", 0.5075, 0.737, 0.9162], ["O", 0.3649, 0.9404, 0.8443], ["O", 0.563, 0.991, 0.8956], ["O", 0.688, 0.3425, 0.669], ["Zr", 0.3796, 0.5532, 0.6994], ["O", 0.2724, 0.0616, 0.7272], ["O", 0.6451, 0.7495, 0.7826], ["O", 0.1886, 0.423, 0.888]]}, "structure_after_r2scan": {"lattice_angstrom": [[9.228, 5.328, 0.0], [-9.228, 5.328, 0.0], [0.0, 0.0, 43.426]], "sites_fractional": [["Si", 0.9971, 0.5007, 0.6321], ["Si", 0.1679, 0.8315, 0.6312], ["Si", 0.9979, 0.9978, 0.6328], ["Si", 0.1688, 0.3333, 0.632], ["Si", 0.3305, 0.6647, 0.6311], ["Si", 0.3347, 0.1616, 0.6312], ["Si", 0.4993, 0.5001, 0.6313], ["Si", 0.6645, 0.8302, 0.63], ["Si", 0.5024, 0.0007, 0.6301], ["Si", 0.6678, 0.3339, 0.6308], ["Si", 0.8335, 0.6673, 0.6294], ["Si", 0.8303, 0.1652, 0.6314], ["C", 0.1648, 0.6648, 0.6168], ["C", 0.3339, 0.9978, 0.616], ["C", 0.1661, 0.1642, 0.6182], ["C", 0.3324, 0.4989, 0.6166], ["C", 0.4987, 0.8317, 0.6167], ["C", 0.4986, 0.3318, 0.6175], ["C", 0.6658, 0.6648, 0.6159], ["C", 0.8334, 0.9993, 0.6173], ["C", 0.6672, 0.1674, 0.616], ["C", 0.8328, 0.5006, 0.6158], ["C", 0.0016, 0.8348, 0.6172], ["C", 0.0004, 0.333, 0.6184], ["Si", 0.1661, 0.6661, 0.5734], ["Si", 0.3334, 0.9996, 0.5729], ["Si", 0.1662, 0.1659, 0.5737], ["Si", 0.3329, 0.4997, 0.5732], ["Si", 0.4995, 0.8328, 0.5731], ["Si", 0.4996, 0.333, 0.5735], ["Si", 0.6661, 0.6658, 0.5728], ["Si", 0.8337, 0.0, 0.5734], ["Si", 0.6668, 0.1669, 0.573], ["Si", 0.8332, 0.5001, 0.5729], ["Si", 0.0006, 0.834, 0.5733], ["Si", 0.0003, 0.3336, 0.5739], ["C", 0.1667, 0.5, 0.5587], ["C", 0.3333, 0.8333, 0.5587], ["C", 0.1667, 1.0, 0.5587], ["C", 0.3333, 0.3333, 0.5587], ["C", 0.5, 0.6667, 0.5587], ["C", 0.5, 0.1667, 0.5587], ["C", 0.6667, 0.5, 0.5587], ["C", 0.8333, 0.8333, 0.5587], ["C", 0.6667, 1.0, 0.5587], ["C", 0.8333, 0.3333, 0.5587], ["C", 0.0, 0.6667, 0.5587], ["C", 0.0, 0.1667, 0.5587], ["Si", 0.1667, 0.5, 0.5151], ["Si", 0.3333, 0.8333, 0.5151], ["Si", 0.1667, 1.0, 0.5151], ["Si", 0.3333, 0.3333, 0.5151], ["Si", 0.5, 0.6667, 0.5151], ["Si", 0.5, 0.1667, 0.5151], ["Si", 0.6667, 0.5, 0.5151], ["Si", 0.8333, 0.8333, 0.5151], ["Si", 0.6667, 1.0, 0.5151], ["Si", 0.8333, 0.3333, 0.5151], ["Si", 0.0, 0.6667, 0.5151], ["Si", 0.0, 0.1667, 0.5151], ["C", 0.1667, 0.6667, 0.5006], ["C", 0.3333, 0.0, 0.5006], ["C", 0.1667, 0.1667, 0.5006], ["C", 0.3333, 0.5, 0.5006], ["C", 0.5, 0.8333, 0.5006], ["C", 0.5, 0.3333, 0.5006], ["C", 0.6667, 0.6667, 0.5006], ["C", 0.8333, 0.0, 0.5006], ["C", 0.6667, 0.1667, 0.5006], ["C", 0.8333, 0.5, 0.5006], ["C", 0.0, 0.8333, 0.5006], ["C", 0.0, 0.3333, 0.5006], ["Si", 0.1667, 0.6667, 0.4571], ["Si", 0.3333, 0.0, 0.4571], ["Si", 0.1667, 0.1667, 0.4571], ["Si", 0.3333, 0.5, 0.4571], ["Si", 0.5, 0.8333, 0.4571], ["Si", 0.5, 0.3333, 0.4571], ["Si", 0.6667, 0.6667, 0.4571], ["Si", 0.8333, 0.0, 0.4571], ["Si", 0.6667, 0.1667, 0.4571], ["Si", 0.8333, 0.5, 0.4571], ["Si", 0.0, 0.8333, 0.4571], ["Si", 0.0, 0.3333, 0.4571], ["C", 1.0, 0.5, 0.4427], ["C", 0.1667, 0.8333, 0.4427], ["C", 0.0, 0.0, 0.4427], ["C", 0.1667, 0.3333, 0.4427], ["C", 0.3333, 0.6667, 0.4427], ["C", 0.3333, 0.1667, 0.4427], ["C", 0.5, 0.5, 0.4427], ["C", 0.6667, 0.8333, 0.4427], ["C", 0.5, 1.0, 0.4427], ["C", 0.6667, 0.3333, 0.4427], ["C", 0.8333, 0.6667, 0.4427], ["C", 0.8333, 0.1667, 0.4427], ["Si", 1.0, 0.5, 0.3991], ["Si", 0.1667, 0.8333, 0.3991], ["Si", 0.0, 0.0, 0.3991], ["Si", 0.1667, 0.3333, 0.3991], ["Si", 0.3333, 0.6667, 0.3991], ["Si", 0.3333, 0.1667, 0.3991], ["Si", 0.5, 0.5, 0.3991], ["Si", 0.6667, 0.8333, 0.3991], ["Si", 0.5, 1.0, 0.3991], ["Si", 0.6667, 0.3333, 0.3991], ["Si", 0.8333, 0.6667, 0.3991], ["Si", 0.8333, 0.1667, 0.3991], ["C", 0.1667, 0.6667, 0.3846], ["C", 0.3333, 0.0, 0.3846], ["C", 0.1667, 0.1667, 0.3846], ["C", 0.3333, 0.5, 0.3846], ["C", 0.5, 0.8333, 0.3846], ["C", 0.5, 0.3333, 0.3846], ["C", 0.6667, 0.6667, 0.3846], ["C", 0.8333, 0.0, 0.3846], ["C", 0.6667, 0.1667, 0.3846], ["C", 0.8333, 0.5, 0.3846], ["C", 0.0, 0.8333, 0.3846], ["C", 0.0, 0.3333, 0.3846], ["H", 0.1667, 0.6667, 0.36], ["H", 0.3333, 0.0, 0.36], ["H", 0.1667, 0.1667, 0.36], ["H", 0.3333, 0.5, 0.36], ["H", 0.5, 0.8333, 0.36], ["H", 0.5, 0.3333, 0.36], ["H", 0.6667, 0.6667, 0.36], ["H", 0.8333, 0.0, 0.36], ["H", 0.6667, 0.1667, 0.36], ["H", 0.8333, 0.5, 0.36], ["H", 0.0, 0.8333, 0.36], ["H", 0.0, 0.3333, 0.36], ["Si", 0.9954, 0.4989, 0.0011], ["Si", 0.1685, 0.8363, 0.9984], ["Si", 0.0032, 0.0003, 0.0012], ["Si", 0.1646, 0.3353, 0.9993], ["Si", 0.3298, 0.6661, 0.9993], ["Si", 0.3356, 0.1705, 0.0004], ["Si", 0.5012, 0.5045, 0.0001], ["Si", 0.6736, 0.836, 0.0001], ["Si", 0.5005, 0.9987, 1.0], ["Si", 0.666, 0.3321, 0.0], ["Si", 0.8295, 0.662, 0.9988], ["Si", 0.8322, 0.1666, 0.0012], ["C", 0.1649, 0.6682, 0.0137], ["C", 0.3341, 0.0014, 0.014], ["C", 0.1678, 0.1695, 0.0142], ["C", 0.3319, 0.5008, 0.0138], ["C", 0.5011, 0.8312, 0.0133], ["C", 0.5009, 0.3361, 0.014], ["C", 0.6686, 0.6684, 0.0148], ["C", 0.8368, 0.0017, 0.0152], ["C", 0.665, 0.1654, 0.0146], ["C", 0.8314, 0.4993, 0.0149], ["C", 0.9994, 0.8308, 0.0132], ["C", 0.9991, 0.3343, 0.0148], ["Si", 0.1663, 0.6673, 0.0576], ["Si", 0.3333, 0.0001, 0.0577], ["Si", 0.1669, 0.1676, 0.0579], ["Si", 0.3329, 0.5002, 0.0576], ["Si", 0.5001, 0.8323, 0.0575], ["Si", 0.5002, 0.3338, 0.0577], ["Si", 0.6673, 0.667, 0.0579], ["Si", 0.8339, 0.0, 0.0583], ["Si", 0.6661, 0.1664, 0.058], ["Si", 0.8328, 0.5, 0.0581], ["Si", 0.9996, 0.8322, 0.0575], ["Si", 0.9999, 0.3335, 0.0581], ["C", 0.1667, 0.5, 0.0724], ["C", 0.3333, 0.8333, 0.0724], ["C", 0.1667, 1.0, 0.0724], ["C", 0.3333, 0.3333, 0.0724], ["C", 0.5, 0.6667, 0.0724], ["C", 0.5, 0.1667, 0.0724], ["C", 0.6667, 0.5, 0.0724], ["C", 0.8333, 0.8333, 0.0724], ["C", 0.6667, 1.0, 0.0724], ["C", 0.8333, 0.3333, 0.0724], ["C", 0.0, 0.6667, 0.0724], ["C", 0.0, 0.1667, 0.0724], ["Si", 0.1667, 0.5, 0.116], ["Si", 0.3333, 0.8333, 0.116], ["Si", 0.1667, 1.0, 0.116], ["Si", 0.3333, 0.3333, 0.116], ["Si", 0.5, 0.6667, 0.116], ["Si", 0.5, 0.1667, 0.116], ["Si", 0.6667, 0.5, 0.116], ["Si", 0.8333, 0.8333, 0.116], ["Si", 0.6667, 1.0, 0.116], ["Si", 0.8333, 0.3333, 0.116], ["Si", 0.0, 0.6667, 0.116], ["Si", 0.0, 0.1667, 0.116], ["C", 0.1667, 0.6667, 0.1305], ["C", 0.3333, 0.0, 0.1305], ["C", 0.1667, 0.1667, 0.1305], ["C", 0.3333, 0.5, 0.1305], ["C", 0.5, 0.8333, 0.1305], ["C", 0.5, 0.3333, 0.1305], ["C", 0.6667, 0.6667, 0.1305], ["C", 0.8333, 0.0, 0.1305], ["C", 0.6667, 0.1667, 0.1305], ["C", 0.8333, 0.5, 0.1305], ["C", 0.0, 0.8333, 0.1305], ["C", 0.0, 0.3333, 0.1305], ["Si", 0.1667, 0.6667, 0.174], ["Si", 0.3333, 0.0, 0.174], ["Si", 0.1667, 0.1667, 0.174], ["Si", 0.3333, 0.5, 0.174], ["Si", 0.5, 0.8333, 0.174], ["Si", 0.5, 0.3333, 0.174], ["Si", 0.6667, 0.6667, 0.174], ["Si", 0.8333, 0.0, 0.174], ["Si", 0.6667, 0.1667, 0.174], ["Si", 0.8333, 0.5, 0.174], ["Si", 0.0, 0.8333, 0.174], ["Si", 0.0, 0.3333, 0.174], ["C", 1.0, 0.5, 0.1883], ["C", 0.1667, 0.8333, 0.1883], ["C", 0.0, 0.0, 0.1883], ["C", 0.1667, 0.3333, 0.1883], ["C", 0.3333, 0.6667, 0.1883], ["C", 0.3333, 0.1667, 0.1883], ["C", 0.5, 0.5, 0.1883], ["C", 0.6667, 0.8333, 0.1883], ["C", 0.5, 1.0, 0.1883], ["C", 0.6667, 0.3333, 0.1883], ["C", 0.8333, 0.6667, 0.1883], ["C", 0.8333, 0.1667, 0.1883], ["Si", 1.0, 0.5, 0.2319], ["Si", 0.1667, 0.8333, 0.2319], ["Si", 0.0, 0.0, 0.2319], ["Si", 0.1667, 0.3333, 0.2319], ["Si", 0.3333, 0.6667, 0.2319], ["Si", 0.3333, 0.1667, 0.2319], ["Si", 0.5, 0.5, 0.2319], ["Si", 0.6667, 0.8333, 0.2319], ["Si", 0.5, 1.0, 0.2319], ["Si", 0.6667, 0.3333, 0.2319], ["Si", 0.8333, 0.6667, 0.2319], ["Si", 0.8333, 0.1667, 0.2319], ["C", 0.1667, 0.6667, 0.2464], ["C", 0.3333, 0.0, 0.2464], ["C", 0.1667, 0.1667, 0.2464], ["C", 0.3333, 0.5, 0.2464], ["C", 0.5, 0.8333, 0.2464], ["C", 0.5, 0.3333, 0.2464], ["C", 0.6667, 0.6667, 0.2464], ["C", 0.8333, 0.0, 0.2464], ["C", 0.6667, 0.1667, 0.2464], ["C", 0.8333, 0.5, 0.2464], ["C", 0.0, 0.8333, 0.2464], ["C", 0.0, 0.3333, 0.2464], ["H", 0.1667, 0.6667, 0.2711], ["H", 0.3333, 0.0, 0.2711], ["H", 0.1667, 0.1667, 0.2711], ["H", 0.3333, 0.5, 0.2711], ["H", 0.5, 0.8333, 0.2711], ["H", 0.5, 0.3333, 0.2711], ["H", 0.6667, 0.6667, 0.2711], ["H", 0.8333, 0.0, 0.2711], ["H", 0.6667, 0.1667, 0.2711], ["H", 0.8333, 0.5, 0.2711], ["H", 0.0, 0.8333, 0.2711], ["H", 0.0, 0.3333, 0.2711], ["O", 0.9802, 0.5062, 0.6692], ["O", 0.1096, 0.6141, 0.7901], ["O", 0.9703, 0.3957, 0.8421], ["Zr", 0.4036, 0.8569, 0.927], ["Zr", 0.1945, 0.1749, 0.6977], ["Zr", 0.8247, 0.5047, 0.696], ["O", 0.0042, 0.229, 0.7873], ["O", 0.7476, 0.509, 0.8445], ["O", 0.5772, 0.7855, 0.853], ["O", 0.7993, 0.348, 0.7931], ["O", 0.7157, 0.034, 0.7836], ["O", 0.8895, 0.6967, 0.7895], ["O", 0.4603, 0.244, 0.8514], ["O", 0.496, 0.4955, 0.9011], ["O", 0.5363, 0.0341, 0.7261], ["O", 0.2208, 0.8994, 0.7923], ["Zr", 0.8004, 0.8175, 0.6975], ["Ti", 0.4912, 0.0866, 0.8679], ["O", 0.9852, 0.4944, 0.9626], ["O", 0.3052, 0.6626, 0.9611], ["O", 0.6573, 0.1085, 0.8467], ["Ti", 0.142, 0.6295, 0.7483], ["O", 0.8133, 0.6428, 0.9608], ["Ti", 0.3534, 0.3122, 0.8269], ["O", 0.2864, 0.6223, 0.8428], ["Ti", 0.698, 0.9606, 0.8713], ["Zr", 0.3427, 0.9508, 0.6977], ["O", 0.344, 0.4574, 0.7954], ["Ti", 0.7537, 0.6778, 0.7628], ["O", 0.4761, 0.5018, 0.8446], ["Zr", 0.8788, 0.0643, 0.7536], ["O", 0.3284, 0.1404, 0.6695], ["O", 0.0828, 0.0897, 0.9058], ["O", 0.1552, 0.3469, 0.9615], ["Zr", 0.6452, 0.6621, 0.9322], ["O", 0.7721, 0.8958, 0.9023], ["Zr", 0.3996, 0.5968, 0.8815], ["O", 0.6484, 0.3154, 0.897], ["O", 0.7562, 0.5889, 0.9042], ["Zr", 0.5265, 0.8662, 0.7502], ["O", 0.8712, 0.8678, 0.7437], ["O", 0.5005, 0.698, 0.7262], ["Ti", 0.255, 0.7828, 0.818], ["O", 0.1954, 0.4951, 0.7375], ["O", 0.4944, 0.508, 0.6689], ["Zr", 0.8336, 0.1938, 0.8163], ["Ti", 0.6521, 0.3171, 0.7649], ["O", 0.6675, 0.822, 0.6674], ["O", 0.6331, 0.4685, 0.7728], ["Zr", 0.1396, 0.4925, 0.9344], ["O", 0.4904, 0.1489, 0.7773], ["O", 0.3302, 0.1705, 0.9624], ["O", 0.5063, 0.007, 0.6678], ["O", 0.9805, 0.5926, 0.7307], ["Zr", 0.9041, 0.5513, 0.8148], ["O", 0.7364, 0.6227, 0.7204], ["O", 0.9817, 0.4932, 0.9036], ["O", 0.2687, 0.1973, 0.789], ["O", 0.1951, 0.25, 0.8471], ["O", 0.8311, 0.1582, 0.964], ["O", 0.1858, 0.3308, 0.6704], ["O", 0.0826, 0.1436, 0.7372], ["O", 0.8176, 0.1602, 0.6689], ["Zr", 0.1998, 0.3351, 0.7627], ["Zr", 0.4784, 0.6567, 0.8126], ["O", 0.7216, 0.9628, 0.7198], ["O", 0.1795, 0.8541, 0.9598], ["O", 0.2521, 0.669, 0.9016], ["Ti", 0.05, 0.2029, 0.8789], ["O", 0.5109, 0.5256, 0.963], ["O", 0.8879, 0.0846, 0.8506], ["O", 0.3255, 0.6567, 0.6687], ["Ti", 0.3008, 0.0639, 0.77], ["Ti", 0.613, 0.4393, 0.8749], ["O", 0.4066, 0.784, 0.7922], ["O", 0.6731, 0.334, 0.9628], ["O", 0.0782, 0.6832, 0.8453], ["O", 0.8756, 0.2255, 0.7297], ["O", 0.3281, 0.3526, 0.7237], ["Zr", 0.8806, 0.0439, 0.936], ["O", 0.8365, 0.6762, 0.6676], ["O", 0.7054, 0.8472, 0.9623], ["O", 0.7048, 0.3232, 0.7253], ["Zr", 0.2038, 0.0257, 0.9338], ["O", 0.9946, 0.9942, 0.6725], ["O", 0.0167, 0.0033, 0.9628], ["Zr", 0.8021, 0.4581, 0.9297], ["O", 0.3401, 0.0012, 0.9056], ["O", 0.1812, 0.8378, 0.6689], ["Ti", 0.096, 0.5417, 0.8669], ["O", 0.4947, 0.9824, 0.9626], ["O", 0.3028, 0.7993, 0.7332], ["Ti", 0.723, 0.1432, 0.705], ["O", 0.9156, 0.2009, 0.905], ["O", 0.5029, 0.7313, 0.9165], ["O", 0.3671, 0.9345, 0.8454], ["O", 0.5672, 0.9888, 0.896], ["O", 0.6784, 0.3425, 0.6681], ["Zr", 0.3697, 0.5404, 0.6983], ["O", 0.2683, 0.0521, 0.7273], ["O", 0.6332, 0.738, 0.7812], ["O", 0.1798, 0.414, 0.8907]]}, "definitions": "The barrier for holes is the channel's valence edge less the insulator's, and that for electrons is the insulator's conduction edge less the channel's. By our own rule, the glass's valence edge passes over one filled level for every 20 anions, which in oxides usually puts it 0.2 to 0.7 eV under the highest, and with nitrogen can put it further. Its conduction edge passes over up to as many empty levels that are spread over fewer than ten atoms.", "run_times": ["r²SCAN and HSE06 on the channel's crystal (8 atoms): 8 s on 16 vCPUs (Intel Xeon).", "melt, quench and vibrations of the glass with PET-MAD, 6 runs (105 atoms): 2,204 to 2,506 s each on 4 vCPUs (AMD EPYC).", "r²SCAN relaxation of the glass in the DFT code, 6 runs (105 atoms): 229 to 558 s each on 16 vCPUs (AMD EPYC).", "levels of the glass in the DFT code, once with HSE06 and twice with dielectric-dependent PBE0, 6 runs (105 atoms): 241 to 384 s each on 16 vCPUs (AMD EPYC).", "melt and quench of the insulator on the channel with PET-MAD, 10 runs (270 atoms): 1,006 to 1,803 s each on 16 vCPUs (AMD EPYC, Intel Xeon).", "r²SCAN relaxation of the stack in the DFT code, 10 runs (366 atoms): 230 to 460 s each on 16 vCPUs (AMD EPYC, Intel Xeon)."]}